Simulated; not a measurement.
{"formula": "YNi5Ge2", "space_group": "Immm", "property": "Bader charges", "method": {"name": "r²SCAN, with Bader's analysis of the density", "program": "our DFT code", "known_error": "In our tests on over 100 crystals, our DFT code's and VASP's mean charges of an element differed by 0.01 e in the median, and by about 0.3 e at most, in perchlorates, where our DFT code's match a calculation with all the electrons."}, "notes": ["Sites are numbered by element in the order of the structure's list, and are given only where an element's atoms differ by 0.05 e or more.", "A Bader charge is not an oxidation state: in a salt it's usually smaller, and in an alloy it also counts how the atoms share the space.", "Our own script averages the atoms' charges, and gives any maximum of the density on a bond between two like atoms of a non-metal or metalloid to those atoms.", "Electrons between the atoms, as in an electride, count as an atom's unless the density has a maximum there."], "values": {"mean_charges_e": {"Y": 1.73, "Ni": -0.26, "Ge": -0.23}, "charges_of_unlike_sites_e": {"Ni1": -0.19, "Ni2": -0.27}, "mean_basin_volumes_Å3": {"Y": 14.6, "Ni": 13.1, "Ge": 15.1}}, "structure": {"cell": {"a": 3.634, "b": 6.614, "c": 9.175}, "sites": [["Y", "2a", 0, 0, 0], ["Ni", "2d", 0.5, 0, 0.5], ["Ni", "8l", 0, 0.1861, 0.3592], ["Ge", "4j", 0.5, 0, 0.2509]], "relaxed_in": "r²SCAN", "starting_structure": "a calculated one from the Alexandria database"}, "ground_state": {"method": "r²SCAN", "program": "our DFT code", "energy_above_hull_meV_per_atom": 54, "magnetic_order": "none"}, "run_times": {"this_property": ["Our DFT code, r²SCAN single point with Bader charges (8 atoms, 864 k-points): 50 s on 4 vCPUs (Intel Xeon)."]}}